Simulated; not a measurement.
{"formula": "NaLiNbCl6", "space_group": "P-31c", "property": "refractive index and optical absorption", "method": {"name": "r²SCAN+rVV10 by independent particles, moved to HSE06's gap, without excitons, local fields, phonons or spin–orbit coupling", "program": "dft", "known_error": "We have no test on magnets, and in our tests on 54 other crystals with direct gaps over 1.2 eV, it missed the refractive index measured below the gap by 3% on average."}, "notes": ["The onsets share the error of HSE06's gap. In our one test on a magnet of a 4d or 5d metal HSE06's gap was about 2 eV wider than the measured one, and in 44 magnetic insulators of 3d metals it missed by 0.7 eV on average.", "The remaining notes are on the crystal's structure and ground state.", "Without a U, the gap in r²SCAN+rVV10 of a compound with moments on an open d shell can be several times too narrow.", "r²SCAN+rVV10 can choose the wrong magnetic order, or give one to a crystal that really has none."], "caution": "Some of these results are doubtful; see the notes after them.", "structure": {"cell": {"a": 6.348, "c": 11.951}, "sites": [["Na", "2b", 0, 0, 0], ["Li", "2c", "1/3", "2/3", 0.25], ["Nb", "2d", "2/3", "1/3", 0.25], ["Cl", "12i", 0.0131, 0.3637, 0.6331]], "relaxed_in": "r²SCAN+rVV10", "starting_structure": "a calculated one from the Alexandria database"}, "values": {"refractive_index_at_long_wavelengths": 1.9, "electronic_permittivity": 3.63, "refractive_index_at_589_nm": 1.75, "refractive_index_at_589_nm_by_polarisation": {"across c": 1.73, "along c": 1.78}, "birefringence_at_long_wavelengths": 0.052, "birefringence_at_589_nm": 0.221, "abbe_number": null, "onset_of_direct_absorption_at_1_per_μm_eV": 1.64, "onset_above_band_gap_eV": 0.16, "onset_of_direct_absorption_at_10_per_μm_eV": 4.21, "direct_absorption_at_589_nm_per_μm": 0.052, "efficiency_of_an_ideal_solar_cell_0.5_μm_thick_by_direct_absorption_percent": 12.3}, "ground_state": {"method": "r²SCAN+rVV10", "program": "dft", "energy_above_hull_meV_per_atom": 20, "magnetic_order": "ferromagnetic", "kind_of_order_is_decided_in_this_method": false}, "notes_on_the_results": {"notes": ["Every transition is moved up by 1.16 eV, which makes the least direct gap 1.49 eV, as in HSE06. That is also its band gap.", "The transition across r²SCAN+rVV10's least direct gap, at M, is forbidden or nearly so: its Kane energy 2|p|²/m is under 0.01 eV. The first transition at that point whose mean Kane energy is 1 eV or more lies 3.00 eV higher.", "The polarisations' onsets lie close together: their spread, from where one reaches 1 per μm to where all do, is 0.07 eV.", "Up to 8 eV, the mean ε₂, smoothed by 0.1 eV, has peaks of 1.4 at 1.8 eV, 3.4 at 5.1 eV and 3.6 at 7.7 eV.", "Light of 589 nm lies above the direct gap, so the index there is the real part of a complex one, which we haven't tested and which can change fast with the wavelength. The mean index rises by 0.1270 from 656 to 486 nm, for an Abbe number of 5.9, which doesn't count, since the crystal absorbs at or near those wavelengths.", "Sunlight (AM1.5G) offers 29.5 mA/cm² above the band gap of 1.49 eV, of which a film 500 nm thick on a mirror, with no reflection at its front, absorbs 11.5. With only the radiative loss of a perfect absorber with that gap, a film's efficiency would be 12.3%. That is as uncertain as the absorption near the edge.", "The shift exceeds the gap that it corrects, so the strength of the absorption near the edge is uncertain. Where that absorption is strong, the index is uncertain too, even at long wavelengths. In a magnet one shift for all transitions is crude, and those within an ion's own shell, which colour many such crystals, are missing. Its magnetic order, with its orbitals, has less symmetry than the given structure, and so adds to any difference between polarisations. Domains, or warmth, would average that part out.", "The order of its spins splits polarisations that the given structure makes alike, so the spread of the onsets is unsure, and the birefringence may owe something to that order.", "The remaining notes are on the crystal's structure and ground state.", "The magnetic order is undecided, since the lowest states are too close to rank with confidence.", "A distortion to a lower symmetry strains the crystal by up to 0.6% and shifts atoms by up to 0.02 Å, which is averaged out in the structure that is given."]}, "run_times": {"this_property": ["HSE06 single point with band energies (18 atoms, 24 k-points, bands at 2 k-points, spin-polarised): 68 s on 16 vCPUs (Intel Xeon).", "r²SCAN+rVV10 single point with independent-particle optics (18 atoms, 108 k-points, 156 bands, k·p interpolation between the k-points, spin-polarised): 56 s on 16 vCPUs (Intel Xeon).", "r²SCAN+rVV10 single point with independent-particle optics (18 atoms, 108 k-points, 1 k-point for the optics, 33 empty bands, spin-polarised): 67 s on 16 vCPUs (Intel Xeon).", "Together these used 51 vCPU-minutes."]}}